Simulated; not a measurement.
{"reaction": "[Ag(H₂O)₄]⁺ + SO₄²⁻ ⇌ [Ag(SO₄)(H₂O)₃]⁻ + H₂O", "what": "Binding of SO₄²⁻, to give Ag(I) with 1 × sulfate, at a net charge of −1", "ligand": {"name": "sulfate", "as_a_neutral_molecule": "H₂SO₄", "SMILES_without_its_movable_protons,_and_with_its_donors_numbered": "[O-:1]S([O-:2])(=[O:3])=[O:4]"}, "about": "An equilibrium in water at 25 °C and infinite dilution, of the sort that decides what wet etches, cleans and polishes dissolve and keep in solution. A complex here has one central atom, and is given in its lowest form found, with whatever number of bound waters that has. Ions and ligands are crossed to fill series, so many of these species would really precipitate, polymerise or react further, or form too slowly to be seen, and none of that is considered.", "series": ["Binding of SO₄²⁻, to give M(I) with 1 × sulfate, at a net charge of −1", "Binding of L, with a charge of −2, to give Ag(I) with 1 × L, at a net charge of −1", "Binding of SO₄²⁻, to give Ag(I) with n × sulfate, at a net charge of +1 − 2n"], "method": {"solvent": "There are two models of the water, both inside a continuum. The fuller one gives each solute 12 explicit outer waters, beyond any that are bound to its centre. The other has no outer waters. The continuum has no hydrogen bonds, and hydrates small or highly charged ions too weakly, so without outer waters a reaction that neutralises charge is often too favourable by many powers of ten.", "structures": "The learned potential OrbMol-v2, with a cheap continuum and corrections from DFT, searched the number of bound waters, the donors, the protons' places, the shape and the conformation. The lowest forms were then relaxed in B3LYP-D4 by PySCF, in C-PCM water with SMD's radii, with def2-SVP on H to F, def2-TZVP on heavier atoms (less the main groups' f functions), and diffuse functions on N, chalcogens and halogens. They were ranked by their free energy in ωB97M-V, the main method, less 8 kJ/mol for each bound water, which is our estimate of its gain from outer waters. The lowest was given outer waters, as were any close second and any likely form with one or two more bound waters, which may last only among outer ones. The lowest of those was then taken, by that method and the potential's vibrations, or by DFT's own where those were in doubt. It's used in every method. The model with no outer waters uses the form from which that cluster was begun, which needn't be its own lowest. Except under its clusters, a species is described below as it is with no outer waters.", "outer_waters": "The learned potential searched about 250 arrangements of the outer waters on that form, and B3LYP-D4 relaxed the whole of the likeliest cluster in which the solute keeps its protons and ligands. Its vibrations are from one-sided differences of DFT's forces, less the potential's estimate of their anharmonic error. A solute X has the chemical potential of X(H₂O)₁₂, less that of (H₂O)₁₂ at a twelfth of the liquid's concentration. One minimum so stands for the liquid's many arrangements. Bound waters may come off as it relaxes, which leaves more than 12 outer ones, and those further ones are subtracted at water's own chemical potential. The solute's conformation isn't searched again among the waters, so it may keep an inner hydrogen bond that they would really open. A free ligand, or an ion with only water's ligands, usually has the mean of two or three independent searches. Any CCSD(T) value with outer waters is ωB97M-V's, plus what CCSD(T) changes in the reaction without them, in which each proton is for this counted as H₃O⁺ less H₂O. There is none if a species has another form among the waters.", "free_energies": "All methods share the terms for nuclear motion: a rigid rotor with B3LYP-D4's unscaled harmonic vibrations, from differences of its forces, with Grimme's free-rotor entropy for modes under about 100 cm⁻¹. Small imaginary wavenumbers, which waters' nearly free turns often give, count as real. The terms include the spin's multiplicity and the symmetry number, which for a complex and its clusters is that of its donors on the nearest ideal polyhedron, halved if it's chiral and its ligand isn't. A linear complex has the whole molecule's, if that is larger. Other forms, conformers and orbital degeneracy aren't counted. Solutes are at 1 mol/L, and water is the pure liquid.", "energies": "Final energies are single points by PySCF, in the def2-TZVPD basis with density fitting, in SMD's continuum of water at 25 °C, with SMD18's radii for Br and I and at least 2 Å for each metal. Elements past Kr have def2's scalar-relativistic core potentials, and there is no other relativity, no spin–orbit coupling and no counterpoise correction. The second continuum is C-PCM, with 1.2 times the van der Waals radii (1.32 Å for H, and at least 2.4 Å for metals) and no surface tensions. The values in a vacuum are on the same structures. There most ions with two or more negative charges don't bind their last electrons, which only the basis holds in. CCSD(T) is a composite estimate of its basis limit in a vacuum, with ωB97M-V's solvation energy added: Hartree–Fock in quadruple zeta, MP2's correlation extrapolated from triple and quadruple zeta (both by PySCF), and Psi4's DLPNO-CCSD(T) less its local MP2 in triple zeta, with its normal cut-offs, but for a tight one on pairs and looser ones on triples. The bases are jun-cc-pV(n+d)Z for H, B to F and Al to Cl, cc-pwCVnZ for the d block, and aug-cc-pwCVnZ less its highest diffuse shell for the heavier p block, with core potentials from Cu on. The d block's outer cores and the heavier p block's d shells are correlated, and other cores are frozen. On 14 small reactions of ours, the local approximation was 0.014 eV (0.6% of their mean size) from canonical CCSD(T) on average, and at most 0.04 eV (3%), and bound every complex a little too weakly.", "water": "With outer waters, a water molecule's chemical potential is the step from (H₂O)₁₂ to (H₂O)₁₃, by the means of about 16 searches of each. Without them, it's that of one molecule in the continuum, at 55.34 mol/L.", "properties": "Charges, spins and Wiberg's bond orders are of ωB97M-V's orbitals in SMD, in intrinsic atomic orbitals that are built on the free atoms' Hartree–Fock orbitals. The frontier levels are that calculation's too, where the lowest empty one is often a diffuse state, and the dipole is about the centre of mass.", "tests": "Of 464 species that were searched again with twice the starts, 13 came out over 14 kJ/mol lower with outer waters, which is 2.5 powers of ten in a constant, and 13 as much higher. The largest fall was 25 kJ/mol. Of 925 searches of outer waters on ions that had several, 1 ended over 25 kJ/mol above their middle one, or the lower of two. Such a stray is left out, but wouldn't be noticed in a complex with a ligand, which nearly always has only one. In 189 reactions with no outer waters, ωB97M-V/def2-QZVPPD was 2.9 kJ/mol from the main method on average (4.2% of their free energies' mean size). In 189 reactions with no outer waters, ωB97M-V by Psi4 was 0.9 kJ/mol from the main method on average (1.3% of their free energies' mean size).", "runs": "The runs below include those on rival forms, whose warnings needn't apply to the forms that are used."}, "doubts": ["Some of these results are doubtful; see the notes after them."], "results": [{"model": "with 12 outer waters", "equation": "[Ag(H₂O)₄]⁺ + SO₄²⁻ ⇌ [Ag(SO₄)(H₂O)₃]⁻ + H₂O", "known_error": "Against 553 binding constants that were measured, or follow from measured constants, ωB97M-V's values with 12 outer waters were 2.5 powers of ten off on average (50% of their mean size), with a mean error of +1.8. The other methods' average misses were: PBE0-D3(BJ) 3.3, r²SCAN-D4 2.9, CCSD(T) 2.5 (on 131). Between like-charged cases that differ only in the ion or the ligand, the 2741 changes were off by 67% of their measured mean size, and 92% of the 1754 of a power of ten or more had the right sign. Within one oxidation state, the 2708 changes were off by 67% of their measured mean size, and 92% of the 1736 of a power of ten or more had the right sign. The check of ωB97M-V, whose marks were 2 powers of ten, 50% and 85%, was missed. For the 270 with a ligand that we class, like this one, as binding by one donor, the mean error was +0.3, with a standard deviation of 1.9. For the 7 with this case's charges, the mean error was +0.3, with a standard deviation of 2.8. For the 23 with this ion, the mean error was +0.3, with a standard deviation of 2.7. For the 24 with this ligand, the mean error was +0.9, with a standard deviation of 1.7.", "scatter": "Independent searches of one solute's outer waters scatter by about 6 kJ/mol, which here is a standard deviation of about 1.4 in the value.", "log₁₀ K of binding": {"ωB97M-V": -0.5, "PBE0-D3(BJ)": 0.7, "r²SCAN-D4": -0.2}, "agreement": "The 3 methods differ in sign, and span 1.2. They share the structures and the model of the water, whose errors aren't in that spread."}, {"model": "with no outer waters", "equation": "[Ag(H₂O)₅]⁺ + SO₄²⁻ ⇌ [Ag(SO₄)(H₂O)₃]⁻ + 2 H₂O", "known_error": "Against 553 binding constants that were measured, or follow from measured constants, ωB97M-V's values with no outer waters were 9.3 powers of ten off on average (185% of their mean size), with a mean error of +9.3. The other methods' average misses were: PBE0-D3(BJ) 10.0, r²SCAN-D4 10.1, LC-ωPBE-D3(BJ) 10.4, CCSD(T) 9.1 (on 188). Between like-charged cases that differ only in the ion or the ligand, the 2741 changes were off by 121% of their measured mean size, and 93% of the 1754 of a power of ten or more had the right sign. Within one oxidation state, the 2708 changes were off by 120% of their measured mean size, and 93% of the 1736 of a power of ten or more had the right sign. The check of ωB97M-V, whose marks were 2 powers of ten, 50% and 85%, was missed. For the 270 with a ligand that we class, like this one, as binding by one donor, the mean error was +6.9, with a standard deviation of 5.1. For the 7 with this case's charges, the mean error was +9.1, with a standard deviation of 3.3. For the 23 with this ion, the mean error was +4.9, with a standard deviation of 3.1. For the 24 with this ligand, the mean error was +8.6, with a standard deviation of 3.5.", "log₁₀ K of binding": {"ωB97M-V": 6.2, "PBE0-D3(BJ)": 7.3, "r²SCAN-D4": 7.4, "LC-ωPBE-D3(BJ)": 6.8, "CCSD(T)": 7.5}, "agreement": "The 5 methods agree in sign, and span 1.3, or 21% of ωB97M-V's value. They share the structures and the model of the water, whose errors aren't in that spread.", "in_another_continuum": {"ωB97M-V in C-PCM": 8.9}}], "free_energy's_parts_kJ_per_mol": {"ωB97M-V energy in a vacuum": -853.2, "ωB97M-V SMD solvation": 805.6, "B3LYP-D4 nuclear motion, with spin and symmetry": 12.0, "total with no outer waters": -35.6, "ωB97M-V change to the model with outer waters": 38.2, "total with 12 outer waters": 2.6}, "species": [{"species": "[Ag(H₂O)₅]⁺", "spin": "singlet", "coordination_number": 5, "shape": "trigonal bipyramidal", "bonds_to_the_centre": [{"donor": "H₂O", "B3LYP-D4_lengths_Å": [2.478, 2.481, 2.489, 2.504, 2.505], "ωB97M-V_bond_orders": [0.09, 0.09, 0.09, 0.09, 0.09]}], "ωB97M-V_charges_e": {"Ag": 0.76, "H₂O, on average": 0.05}, "most_positive_proton": {"on": "O", "ωB97M-V_charge_e": 0.422, "B3LYP-D4_bond_length_Å": 0.97}, "ωB97M-V_levels_eV": {"highest filled": -9.679, "lowest empty": 0.232}, "ωB97M-V_dipole_D": 1.98, "ωB97M-V_SMD_solvation_energy_kJ_per_mol": -294.4, "CCSD_T1_diagnostic": 0.0101, "B3LYP-D4_zero_point_energy_kJ_per_mol": 302.8, "B3LYP-D4_symmetric_stretch_of_the_bonds_to_the_centre_cm⁻¹": 212, "symmetry_number": 6, "searched": {"relaxations by the learned potential": 264, "constitutions ranked by DFT": 9, "forms that DFT began to relax": 9}, "other_forms": [{"form": "[Ag(H₂O)₄]⁺", "spin": "singlet", "shape": "tetrahedral", "donors": {"H₂O": 4}, "free_energy_above_it_with_no_outer_waters_kJ_per_mol": {"ωB97M-V": -2.3, "PBE0-D3(BJ)": -3.1, "r²SCAN-D4": 1.9, "LC-ωPBE-D3(BJ)": -5.5}}, {"form": "[Ag(H₂O)₃]⁺", "spin": "singlet", "shape": "trigonal planar", "donors": {"H₂O": 3}, "free_energy_above_it_with_no_outer_waters_kJ_per_mol": {"ωB97M-V": -5.5, "PBE0-D3(BJ)": -7.2, "r²SCAN-D4": 1.0, "LC-ωPBE-D3(BJ)": -11.2}}, {"form": "[Ag(H₂O)₂]⁺", "spin": "singlet", "shape": "linear", "donors": {"H₂O": 2}, "free_energy_above_it_with_no_outer_waters_kJ_per_mol": {"ωB97M-V": -3.4, "PBE0-D3(BJ)": -7.4, "r²SCAN-D4": 3.2, "LC-ωPBE-D3(BJ)": -12.3}}], "forms_compared_with_outer_waters": {"about": "Each is from its own search, and as DFT left it. Their free energies are by ωB97M-V and the learned potential's vibrations, and are unsure by about 10 kJ/mol. ", "forms": [{"form": "[Ag(H₂O)₄]⁺", "spin": "singlet", "shape": "tetrahedral", "donors": {"H₂O": 4}, "free_energy_kJ_per_mol": 0}, {"form": "[Ag(H₂O)₃]⁺", "spin": "singlet", "shape": "T-shaped", "donors": {"H₂O": 3}, "free_energy_kJ_per_mol": 24}]}, "its_clusters_with_outer_waters": [{"its_form_in_this_cluster": {"form": "[Ag(H₂O)₄]⁺", "spin": "singlet", "shape": "tetrahedral", "donors": {"H₂O": 4}}, "hydrogen_bonds_given_to_the_outer_waters": 8, "hydrogen_bonds_taken_from_them": 4, "ωB97M-V_charge_on_them_e": 0.33, "B3LYP-D4_bonds_to_the_centre_Å": {"H₂O": [2.318, 2.388, 2.488, 2.581]}, "ωB97M-V_chemical_potential_less_that_with_no_outer_waters_kJ_per_mol": -4.4}, {"hydrogen_bonds_given_to_the_outer_waters": 10, "hydrogen_bonds_taken_from_them": 5, "ωB97M-V_charge_on_them_e": 0.33, "B3LYP-D4_bonds_to_the_centre_Å": {"H₂O": [2.447, 2.479, 2.513, 2.534, 2.548]}, "ωB97M-V_chemical_potential_less_that_with_no_outer_waters_kJ_per_mol": -2.5}]}, {"species": "SO₄²⁻", "spin": "singlet", "ωB97M-V_most_negative_donor's_charge_e": -1.14, "ωB97M-V_levels_eV": {"highest filled": -9.054, "lowest empty": 1.174}, "ωB97M-V_dipole_D": 0.01, "ωB97M-V_SMD_solvation_energy_kJ_per_mol": -984.4, "CCSD_T1_diagnostic": 0.0166, "B3LYP-D4_zero_point_energy_kJ_per_mol": 39.5, "symmetry_number": 12, "searched": {"relaxations by the learned potential": 176, "constitutions ranked by DFT": 1, "forms that DFT began to relax": 1}, "its_clusters_with_outer_waters": [{"hydrogen_bonds_given_to_the_outer_waters": 0, "hydrogen_bonds_taken_from_them": 10, "ωB97M-V_charge_on_them_e": -0.57, "ωB97M-V_chemical_potential_less_that_with_no_outer_waters_kJ_per_mol": -30.4}, {"hydrogen_bonds_given_to_the_outer_waters": 0, "hydrogen_bonds_taken_from_them": 9, "ωB97M-V_charge_on_them_e": -0.55, "ωB97M-V_chemical_potential_less_that_with_no_outer_waters_kJ_per_mol": -24.2}, {"hydrogen_bonds_given_to_the_outer_waters": 0, "hydrogen_bonds_taken_from_them": 10, "ωB97M-V_charge_on_them_e": -0.57, "ωB97M-V_chemical_potential_less_that_with_no_outer_waters_kJ_per_mol": -30.1}]}, {"species": "[Ag(SO₄)(H₂O)₃]⁻", "spin": "singlet", "coordination_number": 4, "shape": "distorted tetrahedral", "bonds_to_the_centre": [{"donor": "sulfuryl O of SO₄", "B3LYP-D4_lengths_Å": [2.337], "ωB97M-V_bond_orders": [0.13]}, {"donor": "H₂O", "B3LYP-D4_lengths_Å": [2.319, 2.513, 2.522], "ωB97M-V_bond_orders": [0.13, 0.08, 0.08]}], "ωB97M-V_charges_e": {"Ag": 0.76, "SO₄": -1.74, "H₂O, on average": -0.01}, "most_positive_proton": {"on": "O", "ωB97M-V_charge_e": 0.43, "B3LYP-D4_bond_length_Å": 0.971}, "ωB97M-V_levels_eV": {"highest filled": -9.315, "lowest empty": 0.418}, "ωB97M-V_dipole_D": 22.04, "ωB97M-V_SMD_solvation_energy_kJ_per_mol": -411.5, "CCSD_T1_diagnostic": 0.0139, "B3LYP-D4_zero_point_energy_kJ_per_mol": 232.6, "symmetry_number": 3, "searched": {"relaxations by the learned potential": 660, "constitutions ranked by DFT": 40, "forms that DFT began to relax": 16}, "other_forms": [{"form": "[Ag(SO₄)(H₂O)₂]⁻", "spin": "singlet", "shape": "T-shaped", "donors": {"sulfuryl O of SO₄": 1, "H₂O": 2}, "free_energy_above_it_with_no_outer_waters_kJ_per_mol": {"ωB97M-V": 0.1, "PBE0-D3(BJ)": -1.2, "r²SCAN-D4": 0.7, "LC-ωPBE-D3(BJ)": -3.7}}, {"form": "[Ag(SO₄)(H₂O)]⁻", "spin": "singlet", "shape": "linear", "donors": {"sulfuryl O of SO₄": 1, "H₂O": 1}, "free_energy_above_it_with_no_outer_waters_kJ_per_mol": {"ωB97M-V": -0.5, "PBE0-D3(BJ)": -2.2, "r²SCAN-D4": 2.8, "LC-ωPBE-D3(BJ)": -7.7}}], "B3LYP-D4_harmonic_wavenumbers_cm⁻¹": "116i 20 25 28 38 81 84 131 152 196 203 223 253 328 331 405 418 435 439 457 479 577 589 594 840 860 943 999 1024 1096 1578 1591 1597 3262 3278 3754 3818 3819 3829", "B3LYP-D4_atoms_Å": "Ag 0.000 0.000 0.000; O 0.298 2.177 -0.796; S -0.888 3.099 -0.785; O -1.964 2.509 -1.636; O -1.387 3.223 0.618; O -0.489 4.419 -1.305; O 1.162 -1.988 0.269; O -1.114 0.958 2.038; O -2.206 -0.141 -1.214; H 1.641 -2.221 -0.544; H 0.545 -2.724 0.409; H -1.232 1.841 1.595; H -0.427 1.099 2.706; H -2.050 -0.599 -2.053; H -2.188 0.828 -1.439", "its_clusters_with_outer_waters": [{"hydrogen_bonds_given_to_the_outer_waters": 4, "hydrogen_bonds_taken_from_them": 6, "ωB97M-V_charge_on_them_e": -0.08, "B3LYP-D4_bonds_to_the_centre_Å": {"sulfuryl O of SO₄": [2.463], "H₂O": [2.318, 2.376, 2.576]}, "ωB97M-V_chemical_potential_less_that_with_no_outer_waters_kJ_per_mol": -11.6}], "the_first_cluster's_B3LYP-D4_atoms_Å": "Ag 0.000 0.000 0.000; O -0.911 2.274 -0.255; S -2.254 2.539 0.370; O -3.255 1.638 -0.262; O -2.168 2.278 1.821; O -2.621 3.957 0.122; O 1.611 -1.256 -1.097; O -0.303 0.316 2.335; O -2.063 -0.615 -1.416; H 1.984 -0.562 -1.690; H 1.039 -1.840 -1.647; H -0.949 1.058 2.289; H 0.577 0.725 2.529; H -1.974 -0.243 -2.323; H -2.594 0.063 -0.942; O -1.968 0.653 -3.887; H -2.722 1.264 -3.669; H -2.157 0.269 -4.755; O -2.884 4.821 -2.521; H -1.983 4.853 -2.922; H -2.736 4.589 -1.578; O 2.431 1.040 -2.292; H 1.577 1.466 -2.571; H 3.056 1.186 -3.017; O -0.337 4.770 -3.638; H -0.374 4.795 -4.606; H -0.148 3.824 -3.412; O 2.921 2.332 0.181; H 2.792 1.839 -0.660; H 2.312 3.103 0.106; O -6.518 2.054 -3.626; H -6.503 1.790 -4.558; H -5.566 2.141 -3.377; O -3.870 2.290 -2.896; H -3.552 3.229 -2.906; H -3.730 2.017 -1.959; O -0.403 -2.815 -2.167; H -0.537 -2.868 -3.125; H -1.087 -2.189 -1.853; O 0.034 2.183 -2.828; H -0.583 1.609 -3.338; H -0.378 2.237 -1.934; O -0.913 5.914 1.120; H -1.570 5.260 0.784; H -1.120 6.737 0.652; O 2.235 1.270 2.602; H 2.371 2.009 3.213; H 2.486 1.625 1.709; O 0.983 4.272 -0.198; H 0.297 3.567 -0.236; H 0.535 4.981 0.309"}], "notes_on_the_results": {"doubts": ["[Ag(H₂O)₅]⁺: It has an imaginary wavenumber of 127i cm⁻¹, which was counted as real, so it may not be a minimum.", "[Ag(SO₄)(H₂O)₃]⁻: It has an imaginary wavenumber of 116i cm⁻¹, which was counted as real, so it may not be a minimum."]}, "run_times": ["a search by a learned potential (OrbMol-v2, with a cheap continuum), with single points by B3LYP-D4 in C-PCM water in PySCF, 3 runs (3 to 13 atoms): 18 to 96 s each on 8 vCPUs (AMD EPYC).", "relaxation of the likeliest forms by B3LYP-D4 in C-PCM water, in PySCF, 3 runs (3 to 13 atoms): 17 to 245 s each on 4 vCPUs (AMD EPYC).", "a search by a learned potential (OrbMol-v2, with a cheap continuum), with single points and forces by B3LYP-D4 in C-PCM water in PySCF (16 atoms): 85 s on 8 vCPUs (Intel Xeon).", "relaxation of the likeliest forms by B3LYP-D4 in C-PCM water, in PySCF, 6 runs (12 to 16 atoms): 79 to 472 s each on 8 vCPUs (AMD EPYC, Intel Xeon).", "vibrations by B3LYP-D4 in C-PCM water, in PySCF, 6 runs (3 to 13 atoms): 5 to 359 s each on 4 vCPUs (AMD EPYC, Intel Xeon).", "def2-TZVPD single points in PySCF, in four functionals in SMD water, and in ωB97M-V also in C-PCM and a vacuum, 14 runs (3 to 16 atoms): 11 to 509 s each on 4 vCPUs (AMD EPYC, Intel Xeon).", "vibrations by B3LYP-D4 in C-PCM water, in PySCF, 3 runs (12 to 16 atoms): 106 to 255 s each on 16 vCPUs (AMD EPYC).", "a search of outer waters by a learned potential (OrbMol-v2, with a cheap continuum), 8 runs (41 to 52 atoms): 672 to 1,135 s each on 32 vCPUs (AMD EPYC).", "relaxation with outer waters by B3LYP-D4 in C-PCM water, in PySCF, 8 runs (41 to 52 atoms): 470 to 850 s each on 16 vCPUs (AMD EPYC, Intel Xeon).", "def2-TZVPD single points in PySCF, in three functionals in SMD water, 8 runs (41 to 52 atoms): 486 to 973 s each on 16 vCPUs (AMD EPYC).", "vibrations with outer waters by B3LYP-D4 in C-PCM water, in PySCF, 9 runs (41 to 52 atoms): 1,184 to 2,300 s each on 32 vCPUs (AMD EPYC, Intel Xeon).", "a search by a learned potential (OrbMol-v2, with a cheap continuum), with single points by B3LYP-D4 in C-PCM water in PySCF (12 atoms): 114 s on 16 vCPUs (AMD EPYC).", "a search by a learned potential (OrbMol-v2, with a cheap continuum), with single points and forces by B3LYP-D4 in C-PCM water in PySCF, 2 runs (12 to 15 atoms): 137 to 316 s each on 16 vCPUs (AMD EPYC, Intel Xeon)."]}